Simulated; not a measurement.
{"formula": "V8Al4C3N", "space_group": "P-3m1", "property": "plasma frequency and Fermi velocity", "method": {"name": "r²SCAN", "program": "The DFT code and BoltzTraP2 26.3.1", "known_error": "In our tests on 28 metals, its plasma frequencies missed the measured ones by 13% in the median and were mostly too high, most of all in the magnets Fe and FeSn, at 1.7 and 2.6 times the measured."}, "notes": ["BoltzTraP2 interpolated the bands from 843 irreducible k-points. The sums over the Fermi surface are at 300 K, without spin–orbit coupling. The plasma frequency is Drude's, unscreened. All electrons are taken to have one mean free path λ, which isn't calculated. Correlations that make electrons heavier are left out."], "structure": {"cell": {"a": 2.876, "c": 26.221}, "sites": [["V", "2d", "1/3", "2/3", 0.043], ["V", "2d", "1/3", "2/3", 0.2076], ["V", "2d", "1/3", "2/3", 0.5422], ["V", "2d", "1/3", "2/3", 0.7064], ["Al", "2d", "1/3", "2/3", 0.3759], ["Al", "2d", "1/3", "2/3", 0.8747], ["C", "1a", 0, 0, 0], ["C", "2c", 0, 0, 0.2506], ["N", "1b", 0, 0, 0.5]], "relaxed_in": "r²SCAN", "starting_structure": "a calculated one, made by putting other elements into a structure from the Materials Project or the Crystallography Open Database and relaxing it with the learned potential PET-OMat"}, "values": {"plasma_frequency_eV": 3.86, "rms_fermi_velocity_1e5_m_per_s": 3.37, "resistivity_times_mean_free_path_1e-16_ohm_m2": 12.7, "lowest_plasma_frequency_eV": 1.58, "highest_plasma_frequency_eV": 4.59, "resistivity_times_mean_free_path_along_best_axis_1e-16_ohm_m2": 9.24, "resistivity_times_mean_free_path_along_worst_axis_1e-16_ohm_m2": 52.2}, "ground_state": {"method": "r²SCAN", "program": "dft", "energy_above_hull_meV_per_atom": 10, "magnetic_order": "none"}, "notes_on_the_results": {"notes": ["The plasma frequency is 4.59 eV in the ab plane and 1.58 along c, with a root mean square of 3.86. On their own k-mesh, these sums have 0.59 states per eV and atom at the Fermi level.", "The resistivity times λ is 9.24 × 10⁻¹⁶ Ω m² in the ab plane and 52.2 along c, with a harmonic mean of 12.7."]}, "run_times": {"this_property": ["r²SCAN single point with band energies, 7 runs (16 atoms, 392 k-points): from 6 s (bands at 60 k-points) to 24 s (bands at 843 k-points) on 16 vCPUs (AMD EPYC), summing to 1.9 min.", "BoltzTraP2, band interpolation and Boltzmann transport, 4 runs (16 atoms, 13 bands): from 4 s (60 irreducible k-points) to 10 s (843 irreducible k-points) on 4 vCPUs (AMD EPYC), summing to 23 s.", "Together these used 32 vCPU-minutes."]}}